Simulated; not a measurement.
{"formula": "Ca2Au5Ga3", "space_group": "P-4m2", "property": "Bader charges", "method": {"name": "r²SCAN, with Bader's analysis of the density", "program": "our DFT code", "known_error": "In our tests on over 100 crystals, our DFT code's and VASP's mean charges of an element differed by 0.01 e in the median, and by about 0.3 e at most, in perchlorates, where our DFT code's match a calculation with all the electrons."}, "notes": ["Sites are numbered by element in the order of the structure's list, and are given only where an element's atoms differ by 0.05 e or more.", "A Bader charge is not an oxidation state: in a salt it's usually smaller, and in an alloy it also counts how the atoms share the space.", "Our own script averages the atoms' charges, and gives any maximum of the density on a bond between two like atoms of a non-metal or metalloid to those atoms.", "Electrons between the atoms, as in an electride, count as an atom's unless the density has a maximum there.", "The values leave out spin–orbit coupling."], "values": {"mean_charges_e": {"Ca": 1.48, "Au": -0.64, "Ga": 0.08}, "charges_of_unlike_sites_e": {"Au1": -0.29, "Au2": -0.29, "Au3": -1.01, "Au4": -0.8, "Ga1": 0.02, "Ga2": 0.11}, "mean_basin_volumes_Å3": {"Ca": 14.3, "Au": 24.4, "Ga": 18.1}}, "structure": {"cell": {"a": 4.181, "c": 11.707}, "sites": [["Ca", "2g", 0, 0.5, 0.2493], ["Au", "1a", 0, 0, 0], ["Au", "1b", 0.5, 0.5, 0], ["Au", "1c", 0.5, 0.5, 0.5], ["Au", "2g", 0, 0.5, 0.8402], ["Ga", "1d", 0, 0, 0.5], ["Ga", "2g", 0, 0.5, 0.6305]], "relaxed_in": "r²SCAN", "starting_structure": "a calculated one from the Alexandria database"}, "ground_state": {"method": "r²SCAN", "program": "our DFT code", "energy_above_hull_meV_per_atom": 78, "magnetic_order": "none"}, "run_times": {"this_property": ["Our DFT code, r²SCAN single point with Bader charges (10 atoms, 432 k-points): 96 s on 4 vCPUs (Intel Xeon)."]}}